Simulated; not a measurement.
{"formula": "As2SeS2", "space_group": "P2_1/c", "property": "surface energy and band edges", "of": {"face": "(1 0 1)", "termination": "AsSeS, with As2S2 at 0.32 Å beneath it as cut"}, "method": {"name": "r²SCAN+rVV10 on a slab, with HSE06 for the band edges that are marked so", "program": "dft", "known_error": "In our tests on ten faces, ionisation energies were on average 0.4 eV off in HSE06 and 0.8 in r²SCAN, and up to 1.1 and 1.7 too low (MgO), and seven faces' affinities 0.3 and 0.4 eV off on average, and up to 0.9 and 1.2; the surface energy is untested."}, "notes": ["Layers, chains or molecules can stay where the learned potential left them, with forces under the limit, so the outer atoms' moves are unsure.", "The cut breaks 1.5 As–S (2.26 Å) and 1.5 As–Se (2.45 Å) bonds per nm², for the two new faces together.", "The slab is bare and stoichiometric. A learned potential (PET-OMat) chose its cut and starting positions, from which r²SCAN+rVV10 relaxed it, with its middle held. A reconstruction may have been missed.", "The remaining notes are on the crystal's structure and ground state.", "The gap in r²SCAN+rVV10 is typically 20 to 30% too narrow, by our tests."], "caution": "Some of these results are doubtful; see the notes after them.", "values": {"surface_energy_J_per_m2": 0.34, "ionisation_energy_eV": 5.87, "electron_affinity_eV": 4.64, "ionisation_energy_hse06_eV": 6.21, "electron_affinity_hse06_eV": 4.42, "gap_at_face_eV": 1.23, "tensile_surface_stress_averaged_over_directions_N_per_m": 0.5, "outer_atoms_move_out_from_slab_middle_A": {"Se": -0.25, "As": 0.31, "S": 1.12}}, "structure": {"cell": {"a": 4.483, "b": 9.459, "c": 11.922, "beta": 107.48}, "sites": [["As", "4e", 0.053, 0.1288, 0.2786], ["As", "4e", 0.288, 0.673, 0.9832], ["Se", "4e", 0.1803, 0.0825, 0.6633], ["S", "4e", 0.0603, 0.7044, 0.5987], ["S", "4e", 0.3688, 0.6313, 0.3831]], "relaxed_in": "r²SCAN+rVV10", "starting_structure": "a calculated one from the Materials Project", "slab": {"atoms": 100, "thickness_A": 18.3, "surface_cell": {"a": 9.46, "b": 13.94, "gamma": 90.0}}}, "ground_state": {"method": "r²SCAN+rVV10", "program": "dft", "energy_above_hull_meV_per_atom": 20, "magnetic_order": "none"}, "notes_on_the_results": {"notes": ["Relaxing forms new As–Se bonds of 2.42 Å in place of severed ones.", "It moves S atoms by up to 1.9 Å, so the values are of a face that has rearranged, and may no longer end as it was cut.", "Another cut of this face gives 0.41 J/m².", "The remaining notes are on the crystal's structure and ground state.", "The crystal's relaxation moved far from the starting structure.", "The crystal lies 20 meV per atom above another structure of this formula, one from our own calculations in space group P2_1/c too but with its atoms arranged differently."]}, "run_times": {"this_property": ["The learned potential PET-OMat, first guess at the structure, which DFT may not use (20 atoms): 12 s on 4 vCPUs (AMD EPYC).", "The learned potential PET-OMat, screening and relaxations of candidate slabs, 3 runs (at most 128 atoms): from 1.8 min (1 face) to 7.1 min (14 faces) on 16 vCPUs, summing to 12 min.", "r²SCAN+rVV10 relaxation in a fixed cell, 10 runs (4 k-points, cell with vacuum): from 30 s (60 atoms, 6 steps) to 4.3 min (60 atoms, 19 steps) on 16 vCPUs, summing to 25 min.", "r²SCAN+rVV10 single point, 17 runs: from 4 s (20 atoms, 36 k-points) to 49 s (60 atoms, 6 k-points, cell with vacuum) on 16 vCPUs, summing to 7.5 min.", "r²SCAN+rVV10 single point (20 atoms, 28 k-points): 27 s on 4 vCPUs (Intel Xeon).", "r²SCAN+rVV10 single point with band energies, 6 runs: from 11 s (20 atoms, 45 k-points, bands at 1 k-point) to 3.1 min (100 atoms, 6 k-points, bands at 12 k-points, cell with vacuum) on 16 vCPUs, summing to 12 min.", "r²SCAN+rVV10 single point with band energies (20 atoms, 20 k-points, bands at 1 k-point): 14 s on 4 vCPUs (Intel Xeon).", "HSE06 single point with band energies (20 atoms, 45 k-points, bands at 2 k-points): 28 s on 32 vCPUs (AMD EPYC).", "HSE06 single point, 5 runs (60 atoms, cell with vacuum): from 1.8 min to 7.4 min (both of those: 4 k-points) on 16 vCPUs, summing to 20 min.", "Together these used 21 vCPU-hours.", "These runs were for 5 cuts of its faces together."]}}